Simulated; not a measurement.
{"formula": "RhPd2Al2", "space_group": "Cmmm", "property": "optical response and colour of a metal", "method": {"name": "r²SCAN", "program": "dft", "known_error": "In our tests on 21 metals, its reflectance near 633 nm missed the measured one by 4 percentage points in the median, but by 19 to 28 in copper, TiN and AuAl₂, and in an earlier test by 38 in VN."}, "notes": ["The spectrum is that of independent particles, without local fields or spin–orbit coupling. The free electrons' damping isn't calculated, but taken as 0.1 eV. The transitions between bands are smeared by 0.1 eV, and their lifetimes, which would smooth peaks and dips, are left out.", "A reflectance is a flat surface's at normal incidence, and the colour is that of its mirror reflection in daylight. They and ε are means over polarisations. The film is free-standing and has that mean ε, and the sunlight is AM1.5G. The sphere is far smaller than the wavelength, and a value for a range is a mean over photon energy.", "The lowest plasmon is taken as the first energy at which ε₁ rises through zero with an ε₂ under 2, or under 5 if that zero is sharp. The strongest peak of energy loss can lie far higher. Over 8 eV ε₁ often grazes zero, so the plasmon can be many eV wide, and another zero could have counted. Its energy hasn't been tested against measurement."], "values": {"unscreened_plasma_energy_of_free_electrons_eV": 5.4, "least_unscreened_plasma_energy_over_polarisations_eV": 4.86, "polarisation_of_plasmon_and_onset": "along a", "lowest_plasmon_eV": 15.93, "interband_onset_eV": null, "reflectance_percent": {"450 nm": 45, "550 nm": 50, "633 nm": 54, "650 nm": 55}, "permittivity_at_633_nm": {"ε1": -4.5, "ε2": 14}, "interband_ε2": {"0.5 eV": 20, "0.75 eV": 23, "1 eV": 30, "1.25 eV": 26, "1.5 eV": 21, "2 eV": 14, "3 eV": 9.4, "5 eV": 6.7}, "plasmonic_quality_−ε1/ε2_at_633_nm": 0.31, "colour_CIELAB": {"L*": 76, "a*": 1, "b*": 5, "C*": 5}, "sunlight_absorbed_by_an_opaque_piece_percent": 40, "daylight_through_a_10_nm_film_percent": 33, "width_of_hyperbolic_range_eV": 0.0, "absorption_of_a_small_sphere_in_water_um2_per_um3": {"400 to 700 nm": 22, "700 to 1350 nm": 6.2}, "mean_interband_ε2_from_800_to_2500_nm": 25}, "structure": {"cell": {"a": 2.93, "b": 16.735, "c": 2.928}, "sites": [["Rh", "2a", 0, 0, 0], ["Pd", "4i", 0, 0.1795, 0], ["Al", "4j", 0, 0.4081, 0.5]], "relaxed_in": "r²SCAN", "starting_structure": "a calculated one from the Alexandria database"}, "ground_state": {"method": "r²SCAN", "program": "dft", "energy_above_hull_meV_per_atom": 70, "magnetic_order": "none"}, "notes_on_the_results": {"notes": ["The free electrons' plasma energy is 5.40 eV (6.0 along a, 4.9 along b and 5.3 along c). The plasmon is given for light polarised along a, where the crystal conducts best. That polarisation's ε₁ first rises through zero at 2.73 eV, but with an ε₂ of 8.3 that is too damped to count as a plasmon. The lowest zero that is sharp, or has little loss, is the plasmon at 15.93 eV.", "Up to 8 eV, the mean ε₂ of the transitions between bands has local peaks of 31 at 1.0 eV and 5.9 at 6.7 eV. For light polarised along a, the ε₂ of the transitions between bands is already over 1 at 0.3 eV, the lowest energy that is looked at, so no onset is given. A clear window, in which it stays under 1 just above the plasmon, is looked for only where the plasmon lies under 5 eV.", "At 633 nm, by axis, ε is −2.4 + 11i along a, −9.0 + 18i along b and −2.1 + 14i along c. Depending on the polarisation, it reflects 49% along a, 64% along b and 51% along c, a contrast of 15 points.", "The absorption of a small sphere of it in water has no strong, clear peak between 0.5 and 5 eV, but rises to 60 μm² per μm³ by 5 eV. The sphere's plasmon needs ε₁ near −3.5 and a small ε₂.", "From 2.32 eV to 6.39 eV, ε₁ is negative for one polarisation and positive for another, and that is the widest of several such stretches. But to count as hyperbolic it has to be larger in size than ε₂ in both, and no such range is 0.05 eV wide. Within that stretch it comes nearest at 4.08 eV, where ε is 1.7 + 7.2i along a, 0.26 + 7.0i along b and −1.8 + 7.9i along c."]}, "run_times": {"this_property": ["r²SCAN single point with independent-particle optics (5 atoms, 810 k-points, 68 bands, k·p interpolation between the k-points): 99 s on 4 vCPUs (AMD EPYC)."]}}